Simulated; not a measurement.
{"property": "binding of a point defect to a dislocation", "host": "GaAs", "host_structure": "zinc-blende", "dislocation": "perfect screw dislocation", "burgers_vector": "1/2⟨110⟩, 4.01 Å long", "line": "⟨110⟩", "form": "glide set, reconstructed with a double period, which in r²SCAN lies 0.04 eV/Å above the lowest form found", "defect": "Cu in place of Ga", "series": ["Substitutes for Ga, and its vacancy, at the perfect screw dislocation (glide set) in GaAs, by defect", "Cu in place of Ga at the dislocations of GaAs, by dislocation"], "definition": "The defect's energy in the perfect crystal less that at its best place found at the core, each over the same cell without it, so that a positive value means attraction. The defect is defined by the atoms added and removed, and may take any shape. The main value has the Fermi level at the middle of each method's own gap, and on each side the charge that HSE06 makes stable there, among those found. The cores' own bands keep their filling.", "cell": "A periodic cell of 576 atoms, 16.0 Å long along the line, has two straight dislocations of opposite sign. Each lies 20 Å from the nearest other, and the cell was strained to cancel its mean stress, except along the line. They were begun undissociated, and the cell is too small for widely split partials. One dislocation takes the defect.", "method": "Plane-wave PAW DFT in our DFT code, at 0 K, with no vibrations or spin–orbit coupling. Every run has a cutoff of 330 eV (the middle of its fade, and below the program's default for many elements), with our DFT code's larger frozen core for As, and Gaussian smearing of 0.01 eV. r²SCAN relaxed the structures, at its own lattice. The values in HSE06 and a dielectric-dependent r²SCAN hybrid (8.6% exact exchange, which is 1/ε∞ in r²SCAN) are single points on those. Each supercell's energy follows our DFT code's search for lower electronic states, magnetic ones included. The reference is a perfect supercell of 576 atoms with the same length along the line. Forces are under 0.02 eV/Å, at the k-point (¼, ¼, ¼). Charged cells have Kumagai and Oba's correction, with r²SCAN's static permittivity (a mean of 13.7), and the two cells are aligned by the potential at the atoms farthest from the cores. A charge counts only where our own test finds its carriers bound to the defect, and not spread through the cell or along a core. A carrier that only a hybrid's own relaxation would trap is missed.", "search": "At the core the learned potential PET-MAD made 63 relaxations, from unlike sites and from random leaps. At each charge of the main search another learned potential relaxed 43 starts. DFT relaxed 26 structures: the lowest of those and some sites picked for their strain or bonding, and at other charges its own lowest and some with a bond opened. The perfect crystal was searched likewise, with 9 in DFT.", "known_errors": "This kind of calculation missed its small check against measurements. In Si, r²SCAN binds neutral O 44% and neutral B 90% more strongly than measured, and neutral Au 53% more weakly, though measurements average over sites. A weaker check of sites, mostly against images of nitride alloys, passed with 9 of 10: in eight cases in GaN, AlN and diamond (four from one experiment) r²SCAN puts the solute on the observed side of the core, as its size alone would, and in GaN it picks the dislocation that gathers more Al, but not the one that gathers more Mg. Binding energies in other hosts, and the charge levels, are unchecked. In 15 repeats, a cell with 1.8 times the atoms changed r²SCAN's binding by 0.025 eV (3%) on average, and by up to 0.08 eV (20%) for a charged dopant in GaAs. In 5, a longer line changed it by 0.016 eV (1%) on average. In 29 random cases, two searches from different seeds, one twice as wide and neither with exchanges of atoms, gave main values within 0.05 eV in 25. For a vacancy and an interstitial in SiC they differed by 0.6 and 0.7 eV (19 and 66%). In 6 cases the energy at some charge differed by over 0.1 eV, so the other charges and the levels are less sure. On 67 bindings in 14 semiconductors, r²SCAN in VASP differed by 0.024 eV (2%) on average, and at most by 0.18 eV (43%), for Cu in InP. That leaves out five in which VASP ended in another spin state, and those in which it gave no value. In 58 tests of r²SCAN, PBEsol and RPBE on small cells, these settings gave forces within 0.5% of those at 600 eV with the default cores.", "charge": {"at_the_core": 0, "in_the_perfect_crystal": -2}, "binding_energy_eV": {"r²SCAN": 0.56, "HSE06": 0.77, "dielectric-dependent r²SCAN hybrid": 0.67}, "agreement": "All find attraction. They span 0.21 eV, or 31% of their mean size.", "by_charge": {"+3": {"r²SCAN at the core": "not calculated", "r²SCAN in the perfect crystal": "leaves holes in a band"}, "+2": {"r²SCAN at the core": "3 As at 2.29 Å, 0.0 μB, but not stable while the clean core is neutral, so the core itself may hold these carriers", "r²SCAN in the perfect crystal": "4 As at 2.35–2.38 Å, 0.0 μB, and metastable, as freeing carriers to a band gains 0.09 eV"}, "+1": {"r²SCAN at the core": "3 As at 2.26–2.29 Å, 1.0 μB, but not stable while the clean core is neutral, so the core itself may hold these carriers", "r²SCAN in the perfect crystal": "4 As at 2.36–2.38 Å, 1.0 μB"}, "0": {"r²SCAN at the core": "3 As at 2.27–2.28 Å, 0.0 μB", "r²SCAN in the perfect crystal": "4 As at 2.36–2.37 Å, 0.0 μB", "binding_eV": {"r²SCAN": 1.0, "HSE06": 1.53}}, "−1": {"r²SCAN at the core": "4 As at 2.39–2.47 Å, 1.0 μB", "r²SCAN in the perfect crystal": "4 As at 2.36–2.37 Å, 1.0 μB", "binding_eV": {"r²SCAN": 0.66, "HSE06": 0.79}}, "−2": {"r²SCAN at the core": "4 As at 2.38–2.45 Å, 0.0 μB", "r²SCAN in the perfect crystal": "4 As at 2.35 Å, 0.0 μB", "binding_eV": {"r²SCAN": 0.42, "HSE06": 0.46}}}, "charge_levels": {"about": "Transitions between the charges that count, in eV above the perfect crystal's valence edge, so with no shallow, hydrogen-like ones. HSE06 has only the charges that r²SCAN makes stable in or near its gap, at the core or in the crystal. The core's are given only within the window in which the clean core stays neutral, as judged by the clean array's bands and by opening a bond to trap two carriers. Here it's narrowed by a deeper trap, which separate runs found by relaxing a guest's charged form without the guest.", "r²SCAN": {"crystal's_gap": 0.96, "in_the_perfect_crystal": {"+1/0": 0.01, "0/−1": 0.12, "−1/−2": 0.4}, "window": [0.14, 0.79], "at_the_core": {"0/−1": 0.46, "−1/−2": 0.64}, "binding_eV_with_the_Fermi_level_at_the_window's_ends": [0.98, 0.42]}, "HSE06": {"crystal's_gap": 1.36, "in_the_perfect_crystal": {"0/−1": 0.12, "−1/−2": 0.49}, "window": [0.17, 1.1], "at_the_core": {"0/−2": 0.84}, "binding_eV_with_the_Fermi_level_at_the_window's_ends": [1.48, 0.46]}}, "by_place": {"about": "r²SCAN's binding at each unlike place that it relaxed, with the charge 0 there and in the perfect crystal.", "columns": ["x from the core's middle (Å)", "y", "the clean site's volume (% over the crystal's)", "nearest atoms", "binding (eV)"], "rows": [[-1.3, 0.9, 5.3, "3 As at 2.27–2.28 Å", 1.0], [-1.2, 0.9, 5.5, "3 As at 2.27–2.28 Å", 0.99], [2.8, 0.5, 5.6, "4 As at 2.39–2.47 Å", 0.75], [0.5, -2.8, 5.7, "4 As at 2.39–2.47 Å", 0.73], [0.5, -2.7, 5.7, "4 As at 2.40–2.45 Å", 0.63], [0.5, -2.9, -0.2, "4 As at 2.35–2.41 Å", 0.42], [-1.2, 0.9, 5.3, "3 As at 2.27–2.30 Å", 0.35], [-4.4, 0.6, -3.1, "4 As at 2.34–2.40 Å", 0.26], [9.8, -9.3, 0.2, "4 As at 2.36–2.37 Å", 0.1, "between the dislocations"]]}, "structures_in_r²SCAN": {"about": "Of the main states. Atoms are given in Å from the guest, with z along the line, and at the core y normal to {111}. The crystal's nearest neighbours are 2.45 Å apart. A Löwdin charge depends on its basis, and suits only a comparison of the two places.", "clean_core": {"period_ang": 8.02, "in_8.02_ang_of_line": {"rings_of_3_4_5_or_7_atoms": {"5": 4, "7": 8}, "atoms_without_their_four_usual_neighbours": {"As bonded to 1 As and 3 Ga": 2, "Ga bonded to 3 As and 1 Ga": 2}}, "shortest_and_longest_bonds_ang": {"Ga–As": [2.39, 2.62], "As–As": [2.59, 2.59], "Ga–Ga": [2.61, 2.61]}, "least_and_greatest_bond_angle_deg": [91, 127]}, "at_the_core": {"ang_from_the_core's_middle": 1.5, "clean_site's_Voronoi_volume_percent_over_the_crystal's": 5.3, "clean_site's_neighbours": {"As": 3, "Ga": 1}, "electron's_potential_energy_at_the_clean_site_over_the_far_atoms'_eV": 0.24, "nearest_atoms": "3 As at 2.27–2.28 Å", "ang_off_its_site": 0.95, "host_atoms_that_moved_over_0.3_bonds": 1, "Lowdin_charge_e": 0.68, "moment_added_to_the_cell_muB": 0.0, "atoms": ["Cu 0.00 0.00 0.00", "As -1.86 -1.09 0.71", "As 1.77 -1.28 -0.64", "As 0.35 2.25 -0.21", "Ga -2.96 -0.25 -1.40", "Ga -0.85 3.05 1.79", "Ga -0.84 3.09 -2.10", "As 1.96 -1.33 -3.17", "Ga 3.92 -0.42 0.39", "Ga 2.65 2.98 -0.67", "Ga -3.17 -0.24 2.50", "As -1.85 -1.04 -3.45", "Ga -1.78 -3.50 1.10", "Ga 1.77 -3.69 -0.28", "As -3.12 2.20 -1.81"]}, "in_the_perfect_crystal": {"nearest_atoms": "4 As at 2.35 Å", "ang_off_its_site": 0.0, "host_atoms_that_moved_over_0.3_bonds": 0, "Lowdin_charge_e": 0.74, "moment_added_to_the_cell_muB": 0.0, "charge_correction_eV": 0.22, "atoms": ["Cu 0.00 0.00 0.00", "As 1.11 -0.79 -1.92", "As 1.11 -0.79 1.92", "As 0.00 2.35 0.00", "As -2.22 -0.78 0.00", "Ga 2.24 3.26 0.00", "Ga -3.45 -0.03 -1.94", "Ga -1.12 3.26 1.94", "Ga -1.12 3.26 -1.94", "Ga -3.45 -0.03 1.94", "Ga -2.33 -3.20 0.00", "Ga 0.05 -0.03 3.96", "Ga 0.05 -0.03 -3.96", "Ga 3.41 -0.03 2.02", "Ga 3.41 -0.03 -2.02", "Ga 1.17 -3.20 -2.02", "Ga 1.17 -3.20 2.02"]}}, "run_times": ["r²SCAN relaxation of the host alone in the dipole's cell, with a search for lower electronic states, in our DFT code (576 atoms): 50 s on one H100.", "a search of a defect's sites and shapes, with the learned potential PET-MAD, 2 runs (576 atoms): 145 to 283 s each on 16 vCPUs (AMD EPYC).", "r²SCAN relaxation of the defect in the dipole's cell, with a search for lower electronic states, in our DFT code, 26 runs (576 atoms): 68 to 156 s each on one H100.", "relaxations with a learned potential, and not DFT, 11 runs (576 atoms): 3 to 11 s each on one shared H100.", "r²SCAN relaxation of the host after the guest has left, in the dipole's cell, with a search for lower electronic states, in our DFT code, 3 runs (576 atoms): 60 to 79 s each on one H100.", "HSE06 single point of the defect in the dipole's cell, with a search for lower electronic states, in our DFT code, 5 runs (576 atoms): 123 to 288 s each on one H100.", "HSE06 single point of the host alone in the dipole's cell, with a search for lower electronic states, in our DFT code (576 atoms): 85 s on one H200.", "r²SCAN relaxation of carriers that the clean core traps, in the dipole's cell, with a search for lower electronic states, in our DFT code, 3 runs (576 atoms): 52 to 392 s each on one H200.", "HSE06 single point of carriers that the clean core traps, in the dipole's cell, with a search for lower electronic states, in our DFT code, 2 runs (576 atoms): 87 to 94 s each on one H200.", "r²SCAN relaxation of carriers that the clean core traps, in the dipole's cell, with a search for lower electronic states, in our DFT code (576 atoms): 57 s on one H100.", "dielectric-dependent r²SCAN hybrid single point of the defect in the dipole's cell, with a search for lower electronic states, in our DFT code (576 atoms): 150 s on one H100.", "dielectric-dependent r²SCAN hybrid single point of the host alone in the dipole's cell, with a search for lower electronic states, in our DFT code (576 atoms): 117 s on one H200.", "r²SCAN relaxation of the host alone in the perfect supercell, with a search for lower electronic states, in our DFT code (576 atoms): 41 s on one H100.", "r²SCAN relaxation of the defect in the perfect supercell, with a search for lower electronic states, in our DFT code, 9 runs (576 atoms): 66 to 208 s each on one H100.", "HSE06 single point of the defect in the perfect supercell, with a search for lower electronic states, in our DFT code, 5 runs (576 atoms): 123 to 759 s each on one H100.", "HSE06 single point of the host alone in the perfect supercell, with a search for lower electronic states, in our DFT code (576 atoms): 87 s on one H200.", "dielectric-dependent r²SCAN hybrid single point of the defect in the perfect supercell, with a search for lower electronic states, in our DFT code (576 atoms): 148 s on one H100.", "dielectric-dependent r²SCAN hybrid single point of the host alone in the perfect supercell, with a search for lower electronic states, in our DFT code (576 atoms): 114 s on one H200."]}